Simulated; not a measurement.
{"formula": "CaTeO3", "space_group": "Pnma", "property": "electric field gradients and quadrupole couplings", "method": {"name": "r²SCAN", "program": "dft", "known_error": "In our tests on 74 crystals, 83 quadrupole couplings of various elements lay typically 10% from the measured ones, and within 25% four times in five, though small ones can be far off."}, "notes": ["The gradients are for atoms at rest. Vzz is the tensor's principal value of largest size. A coupling is the size of eQVzz/h, for the isotope's tabulated quadrupole moment Q (Stone, IAEA, INDC(NDS)-0833, 2021). A site's number counts its element's sites in the structure's order.", "Spin–orbit coupling is left out, which can move the gradients at and beside Te. In our tests it moved some heavy elements' by next to nothing, and Bi's in Bi₂Se₃ by over half.", "The remaining notes are on the crystal's structure and ground state.", "The gap in r²SCAN is typically 20 to 30% too narrow, by our tests."], "caution": "The crystal's structure or ground state is in some doubt; see the notes after the results.", "values": {"sites": {"Ca": {"Vzz_1e21_V_per_m2": 1.92, "asymmetry": 0.49, "isotope": "43Ca", "quadrupole_coupling_size_MHz": 1.89, "highest_NQR_line_MHz": 0.395}, "Te": {"Vzz_1e21_V_per_m2": -44.0, "asymmetry": 0.18}, "O1": {"Vzz_1e21_V_per_m2": 10.6, "asymmetry": 0.21, "Vzz_axis": "towards a neighbouring Te", "isotope": "17O", "quadrupole_coupling_size_MHz": 6.56, "highest_NQR_line_MHz": 1.95}, "O2": {"Vzz_1e21_V_per_m2": 9.82, "asymmetry": 0.2, "Vzz_axis": "towards a neighbouring Te", "isotope": "17O", "quadrupole_coupling_size_MHz": 6.08, "highest_NQR_line_MHz": 1.81}}}, "structure": {"cell": {"a": 6.43, "b": 8.267, "c": 5.686}, "sites": [["Ca", "4a", 0, 0, 0], ["Te", "4c", 0.0006, 0.25, 0.4855], ["O", "4c", 0.0722, 0.25, 0.806], ["O", "8d", 0.1698, 0.0814, 0.3649]], "relaxed_in": "r²SCAN", "starting_structure": "a calculated one from the Alexandria database"}, "ground_state": {"method": "r²SCAN", "program": "dft", "energy_above_hull_meV_per_atom": 31, "magnetic_order": "none"}, "notes_on_the_results": {"notes": ["By Löwdin's projections, O1's p orbital along the axis of Vzz holds 1.48 electrons, and the two across it 1.79 each on average; O2's p orbital along the axis of Vzz holds 1.49 electrons, and the two across it 1.78 each on average. These counts move charge from anions to cations, so they compare only between sites with like neighbours, and to about 0.03 electron. In our tests such counts followed large changes of a gradient, but not always those of about 10%.", "The remaining notes are on the crystal's structure and ground state.", "The crystal lies 31 meV per atom above another structure of this formula, in space group P4_3."]}, "run_times": {"this_property": ["r²SCAN single point with electric field gradients (20 atoms, 144 k-points): 36 s on 4 vCPUs (Intel Xeon).", "r²SCAN single point (20 atoms, 144 k-points): 58 s on 4 vCPUs (Intel Xeon).", "Together these used 6.3 vCPU-minutes."]}}